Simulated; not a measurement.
{"formula": "NaI·2H2O", "space_group": "P-1", "property": "band gap under pressure", "method": {"name": "r²SCAN+rVV10, from cells of slightly less and more volume with the shape and atoms relaxed, at 0 K", "program": "dft", "known_error": "In our tests of r²SCAN on nine mostly stiff crystals without moments, the gap's dE/d ln V was on average 1.0 eV from the measured one and its dE/dP 7 meV per GPa, though a soft crystal's error per GPa can be many times that."}, "notes": ["Its molecules, chains or layers are only weakly bound to one another, so the modulus, and any slope per GPa, is rough.", "The slopes leave out spin–orbit coupling, which can change them.", "The remaining notes are on the crystal's structure and ground state.", "The gap in r²SCAN+rVV10 is typically 20 to 30% too narrow, by our tests.", "With spin–orbit coupling a gap in r²SCAN+rVV10 is usually too narrow, so it needn't be nearer the real one than the gap without."], "values": {"gap_slope_with_pressure_meV_per_GPa": 164, "gap_slope_with_log_volume_eV": -2.79, "least_direct_gap_slope_with_log_volume_eV": -2.54, "hydrostatic_bulk_modulus_GPa": 17.0}, "structure": {"cell": {"a": 5.857, "b": 7.066, "c": 7.076, "alpha": 109.6, "beta": 98.53, "gamma": 114.44}, "sites": [["Na", "2i", 0.1815, 0.3588, 0.0176], ["O", "2i", 0.2172, 0.7195, 0.2126], ["O", "2i", 0.3802, 0.5133, 0.7894], ["H", "2i", 0.2049, 0.7603, 0.3552], ["H", "2i", 0.2862, 0.3893, 0.6453], ["H", "2i", 0.34, 0.6322, 0.7825], ["H", "2i", 0.3861, 0.8458, 0.2298], ["I", "2i", 0.1318, 0.8768, 0.7223]], "relaxed_in": "r²SCAN+rVV10", "starting_structure": "a measured one from the Crystallography Open Database"}, "ground_state": {"method": "r²SCAN+rVV10", "program": "dft", "energy_above_hull_meV_per_atom": 0, "band_gap_eV": 4.31, "band_gap_with_spin_orbit_eV": 4.1, "magnetic_order": "none"}, "notes_on_the_results": {"notes": ["With 2% less and more volume (steps of 0.02 in ln V), and the shape and atoms relaxed, the pressure changes by +0.36 and −0.32 GPa, which is a bulk modulus of 17.0 GPa. Each 1% of volume changes a by 0.30%, b by 0.37% and c by 0.40%, and the angles too.", "The r²SCAN+rVV10 gap changes by +56 meV when squeezed and by −56 meV when stretched, so dE/d ln V is −2.79 eV and dE/dP is 163.8 meV per GPa.", "The least direct gap changes by +51 meV when squeezed and by −51 meV when stretched, so its dE/d ln V is −2.54 eV and its dE/dP is 148.8 meV per GPa."]}, "run_times": {"this_property": ["r²SCAN+rVV10 relaxation in a fixed cell, 9 runs (16 atoms, 180 k-points): from 11 s (1 step) to 30 s (5 steps) on 16 vCPUs (AMD EPYC), summing to 3.1 min.", "r²SCAN+rVV10 single point with band energies, 3 runs (16 atoms, 48 k-points, bands at 70 k-points): 7 to 10 s each on 16 vCPUs (AMD EPYC), summing to 25 s.", "Together these used 57 vCPU-minutes."]}}